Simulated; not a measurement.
{"material": "amorphous Sc₀.₇Y₀.₃O₁.₅ on 4H-SiC", "family": "amorphous insulators on GaN and silicon carbide", "design": {"channel": "4H-SiC", "host": "Sc", "guest": "Y", "share": 0.3, "nitrogen": 0}, "what": "one periodic stack of amorphous Sc₀.₇Y₀.₃O₁.₅ and 4H-SiC(0001), with two interfaces", "formula": "Sc28Y12C120H24O72Si120", "method": "Quenched from the melt with the learned potential PET-MAD, and partly relaxed in r²SCAN with the channel's inner planes held. The barriers use this stack's line-up, HSE06 edges for the channel, and dielectric-dependent PBE0 edges for the vibrating glass. The channel is two mirrored halves, whose backs are capped with hydrogen and face each other across a gap.", "check_against_measurements": {"summary": "Barriers for holes were compared with 18 photoemission values from three groups, mostly of simple oxides on GaN. A change of insulator within one group's values was 0.63 eV off, against 1.03 eV for predicting no change, but among the metal oxides alone it was hardly better than predicting no change. Barriers for electrons failed the same check (1.6 eV off, no better than no change), and oxynitrides, the interface's own dipole and the other properties are unchecked.", "properties": {"barrier for holes": {"bar": "missed, with an error in a change of 0.63 eV, where 0.5 was allowed and predicting no change gives 1.03", "least_change_taken_as_resolved": "0.65 eV"}}, "failed": {"barrier for electrons": "an error in a change of 1.63 eV, against a bar of 0.50 and 1.60 for predicting no change"}}, "known_limit": "Against 12 measured cases on GaN and SiC, ten of this method's conduction edges were within about 0.8 eV, as often high as low. MgO's was about 3 eV too low, and that of an oxide of Al and Ti 1.5 eV too high. So a change in the barrier for electrons between insulators was no better than predicting none.", "caveats": ["By our own rule, a cell is partly crystallised if its cations' strongest Bragg peak is over half a perfect crystal's. Glassy ones have 0.15 to 0.4 of it, and some lie between.", "The hybrid's gaps of these glasses can miss those of real films by about 2 eV either way. Silica's is 9.9 eV against a measured 8.9 (Afanas'ev and Stesmans, 2000), and MgO's barriers on GaN are 2.3 eV for holes and 0.1 for electrons, against a measured 1.2 and 2.8 (Supardan and colleagues, 2019)."], "quench_ps": 13.8, "partly_crystallised": false, "strongest_bragg_peak_of_the_cations": 0.38, "barriers_ev": {"electrons": 0.734, "holes": 1.952}, "r2scan_gap_at_one_k_point_ev": 3.091, "largest_force_left_ev_angstrom": 0.105, "structure_from_learned_potential": {"lattice_angstrom": [[9.228, 5.328, 0.0], [-9.228, 5.328, 0.0], [0.0, 0.0, 44.219]], "sites_fractional": [["Si", 0.0003, 0.5048, 0.6198], ["Si", 0.1688, 0.8365, 0.6204], ["Si", 0.0022, 0.0033, 0.6201], ["Si", 0.1689, 0.3353, 0.6205], ["Si", 0.3342, 0.6683, 0.6212], ["Si", 0.3357, 0.1685, 0.6198], ["Si", 0.5033, 0.5029, 0.6203], ["Si", 0.6669, 0.8346, 0.6202], ["Si", 0.4987, 0.9993, 0.6198], ["Si", 0.67, 0.3355, 0.619], ["Si", 0.833, 0.6699, 0.6202], ["Si", 0.83, 0.1651, 0.6181], ["C", 0.1694, 0.6701, 0.606], ["C", 0.3341, 0.002, 0.6056], ["C", 0.1688, 0.1689, 0.6061], ["C", 0.3351, 0.5019, 0.6065], ["C", 0.5006, 0.8337, 0.606], ["C", 0.5014, 0.3352, 0.6059], ["C", 0.6672, 0.6691, 0.6056], ["C", 0.8344, 0.9993, 0.6055], ["C", 0.6644, 0.1667, 0.6049], ["C", 0.8339, 0.5037, 0.6055], ["C", 0.0013, 0.8357, 0.6062], ["C", 0.0006, 0.3348, 0.6062], ["Si", 0.1674, 0.6675, 0.5632], ["Si", 0.3334, 0.0003, 0.5629], ["Si", 0.1669, 0.167, 0.563], ["Si", 0.3336, 0.5006, 0.5633], ["Si", 0.4999, 0.8331, 0.5631], ["Si", 0.5001, 0.3336, 0.5629], ["Si", 0.6666, 0.6671, 0.5629], ["Si", 0.8334, 0.9993, 0.5628], ["Si", 0.6658, 0.1665, 0.5625], ["Si", 0.8335, 0.5009, 0.5629], ["Si", 0.0001, 0.8336, 0.5631], ["Si", 0.0004, 0.3338, 0.5631], ["C", 0.1667, 0.5, 0.5487], ["C", 0.3333, 0.8333, 0.5487], ["C", 0.1667, 1.0, 0.5487], ["C", 0.3333, 0.3333, 0.5487], ["C", 0.5, 0.6667, 0.5487], ["C", 0.5, 0.1667, 0.5487], ["C", 0.6667, 0.5, 0.5487], ["C", 0.8333, 0.8333, 0.5487], ["C", 0.6667, 1.0, 0.5487], ["C", 0.8333, 0.3333, 0.5487], ["C", 0.0, 0.6667, 0.5487], ["C", 0.0, 0.1667, 0.5487], ["Si", 0.1667, 0.5, 0.5059], ["Si", 0.3333, 0.8333, 0.5059], ["Si", 0.1667, 1.0, 0.5059], ["Si", 0.3333, 0.3333, 0.5059], ["Si", 0.5, 0.6667, 0.5059], ["Si", 0.5, 0.1667, 0.5059], ["Si", 0.6667, 0.5, 0.5059], ["Si", 0.8333, 0.8333, 0.5059], ["Si", 0.6667, 1.0, 0.5059], ["Si", 0.8333, 0.3333, 0.5059], ["Si", 0.0, 0.6667, 0.5059], ["Si", 0.0, 0.1667, 0.5059], ["C", 0.1667, 0.6667, 0.4916], ["C", 0.3333, 0.0, 0.4916], ["C", 0.1667, 0.1667, 0.4916], ["C", 0.3333, 0.5, 0.4916], ["C", 0.5, 0.8333, 0.4916], ["C", 0.5, 0.3333, 0.4916], ["C", 0.6667, 0.6667, 0.4916], ["C", 0.8333, 0.0, 0.4916], ["C", 0.6667, 0.1667, 0.4916], ["C", 0.8333, 0.5, 0.4916], ["C", 0.0, 0.8333, 0.4916], ["C", 0.0, 0.3333, 0.4916], ["Si", 0.1667, 0.6667, 0.4489], ["Si", 0.3333, 0.0, 0.4489], ["Si", 0.1667, 0.1667, 0.4489], ["Si", 0.3333, 0.5, 0.4489], ["Si", 0.5, 0.8333, 0.4489], ["Si", 0.5, 0.3333, 0.4489], ["Si", 0.6667, 0.6667, 0.4489], ["Si", 0.8333, 0.0, 0.4489], ["Si", 0.6667, 0.1667, 0.4489], ["Si", 0.8333, 0.5, 0.4489], ["Si", 0.0, 0.8333, 0.4489], ["Si", 0.0, 0.3333, 0.4489], ["C", 1.0, 0.5, 0.4348], ["C", 0.1667, 0.8333, 0.4348], ["C", 0.0, 0.0, 0.4348], ["C", 0.1667, 0.3333, 0.4348], ["C", 0.3333, 0.6667, 0.4348], ["C", 0.3333, 0.1667, 0.4348], ["C", 0.5, 0.5, 0.4348], ["C", 0.6667, 0.8333, 0.4348], ["C", 0.5, 1.0, 0.4348], ["C", 0.6667, 0.3333, 0.4348], ["C", 0.8333, 0.6667, 0.4348], ["C", 0.8333, 0.1667, 0.4348], ["Si", 1.0, 0.5, 0.392], ["Si", 0.1667, 0.8333, 0.392], ["Si", 0.0, 0.0, 0.392], ["Si", 0.1667, 0.3333, 0.392], ["Si", 0.3333, 0.6667, 0.392], ["Si", 0.3333, 0.1667, 0.392], ["Si", 0.5, 0.5, 0.392], ["Si", 0.6667, 0.8333, 0.392], ["Si", 0.5, 1.0, 0.392], ["Si", 0.6667, 0.3333, 0.392], ["Si", 0.8333, 0.6667, 0.392], ["Si", 0.8333, 0.1667, 0.392], ["C", 0.1667, 0.6667, 0.3777], ["C", 0.3333, 0.0, 0.3777], ["C", 0.1667, 0.1667, 0.3777], ["C", 0.3333, 0.5, 0.3777], ["C", 0.5, 0.8333, 0.3777], ["C", 0.5, 0.3333, 0.3777], ["C", 0.6667, 0.6667, 0.3777], ["C", 0.8333, 0.0, 0.3777], ["C", 0.6667, 0.1667, 0.3777], ["C", 0.8333, 0.5, 0.3777], ["C", 0.0, 0.8333, 0.3777], ["C", 0.0, 0.3333, 0.3777], ["H", 0.1667, 0.6667, 0.3535], ["H", 0.3333, 0.0, 0.3535], ["H", 0.1667, 0.1667, 0.3535], ["H", 0.3333, 0.5, 0.3535], ["H", 0.5, 0.8333, 0.3535], ["H", 0.5, 0.3333, 0.3535], ["H", 0.6667, 0.6667, 0.3535], ["H", 0.8333, 0.0, 0.3535], ["H", 0.6667, 0.1667, 0.3535], ["H", 0.8333, 0.5, 0.3535], ["H", 0.0, 0.8333, 0.3535], ["H", 0.0, 0.3333, 0.3535], ["Si", 0.9986, 0.5008, 0.0], ["Si", 0.1621, 0.8348, 0.9991], ["Si", 0.9979, 0.0013, 0.9994], ["Si", 0.1672, 0.3352, 0.9982], ["Si", 0.3317, 0.6678, 0.9998], ["Si", 0.3382, 0.1682, 0.9994], ["Si", 0.4974, 0.5018, 0.9989], ["Si", 0.6636, 0.8357, 0.9993], ["Si", 0.4962, 0.9982, 0.0004], ["Si", 0.665, 0.3351, 0.0019], ["Si", 0.831, 0.6694, 0.0011], ["Si", 0.8336, 0.1703, 0.9995], ["C", 0.165, 0.6685, 0.0134], ["C", 0.3305, 0.999, 0.014], ["C", 0.1674, 0.1681, 0.0124], ["C", 0.3305, 0.5009, 0.0137], ["C", 0.4975, 0.8329, 0.0142], ["C", 0.4992, 0.3362, 0.0146], ["C", 0.6641, 0.669, 0.0137], ["C", 0.832, 0.0019, 0.0135], ["C", 0.6651, 0.1663, 0.014], ["C", 0.8336, 0.5024, 0.0146], ["C", 0.9983, 0.8361, 0.0143], ["C", 0.0009, 0.3352, 0.0135], ["Si", 0.1665, 0.6671, 0.0566], ["Si", 0.3326, 0.9996, 0.0568], ["Si", 0.1669, 0.1671, 0.0562], ["Si", 0.3326, 0.4999, 0.0566], ["Si", 0.4995, 0.8329, 0.057], ["Si", 0.4995, 0.3339, 0.057], ["Si", 0.6659, 0.6671, 0.0567], ["Si", 0.8331, 0.0002, 0.0566], ["Si", 0.6664, 0.1662, 0.0569], ["Si", 0.8336, 0.5005, 0.0572], ["Si", 0.0, 0.8342, 0.057], ["Si", 0.0005, 0.3337, 0.0567], ["C", 0.1667, 0.5, 0.0711], ["C", 0.3333, 0.8333, 0.0711], ["C", 0.1667, 1.0, 0.0711], ["C", 0.3333, 0.3333, 0.0711], ["C", 0.5, 0.6667, 0.0711], ["C", 0.5, 0.1667, 0.0711], ["C", 0.6667, 0.5, 0.0711], ["C", 0.8333, 0.8333, 0.0711], ["C", 0.6667, 1.0, 0.0711], ["C", 0.8333, 0.3333, 0.0711], ["C", 0.0, 0.6667, 0.0711], ["C", 0.0, 0.1667, 0.0711], ["Si", 0.1667, 0.5, 0.1139], ["Si", 0.3333, 0.8333, 0.1139], ["Si", 0.1667, 1.0, 0.1139], ["Si", 0.3333, 0.3333, 0.1139], ["Si", 0.5, 0.6667, 0.1139], ["Si", 0.5, 0.1667, 0.1139], ["Si", 0.6667, 0.5, 0.1139], ["Si", 0.8333, 0.8333, 0.1139], ["Si", 0.6667, 1.0, 0.1139], ["Si", 0.8333, 0.3333, 0.1139], ["Si", 0.0, 0.6667, 0.1139], ["Si", 0.0, 0.1667, 0.1139], ["C", 0.1667, 0.6667, 0.1281], ["C", 0.3333, 0.0, 0.1281], ["C", 0.1667, 0.1667, 0.1281], ["C", 0.3333, 0.5, 0.1281], ["C", 0.5, 0.8333, 0.1281], ["C", 0.5, 0.3333, 0.1281], ["C", 0.6667, 0.6667, 0.1281], ["C", 0.8333, 0.0, 0.1281], ["C", 0.6667, 0.1667, 0.1281], ["C", 0.8333, 0.5, 0.1281], ["C", 0.0, 0.8333, 0.1281], ["C", 0.0, 0.3333, 0.1281], ["Si", 0.1667, 0.6667, 0.1708], ["Si", 0.3333, 0.0, 0.1708], ["Si", 0.1667, 0.1667, 0.1708], ["Si", 0.3333, 0.5, 0.1708], ["Si", 0.5, 0.8333, 0.1708], ["Si", 0.5, 0.3333, 0.1708], ["Si", 0.6667, 0.6667, 0.1708], ["Si", 0.8333, 0.0, 0.1708], ["Si", 0.6667, 0.1667, 0.1708], ["Si", 0.8333, 0.5, 0.1708], ["Si", 0.0, 0.8333, 0.1708], ["Si", 0.0, 0.3333, 0.1708], ["C", 1.0, 0.5, 0.1849], ["C", 0.1667, 0.8333, 0.1849], ["C", 0.0, 0.0, 0.1849], ["C", 0.1667, 0.3333, 0.1849], ["C", 0.3333, 0.6667, 0.1849], ["C", 0.3333, 0.1667, 0.1849], ["C", 0.5, 0.5, 0.1849], ["C", 0.6667, 0.8333, 0.1849], ["C", 0.5, 1.0, 0.1849], ["C", 0.6667, 0.3333, 0.1849], ["C", 0.8333, 0.6667, 0.1849], ["C", 0.8333, 0.1667, 0.1849], ["Si", 1.0, 0.5, 0.2278], ["Si", 0.1667, 0.8333, 0.2278], ["Si", 0.0, 0.0, 0.2278], ["Si", 0.1667, 0.3333, 0.2278], ["Si", 0.3333, 0.6667, 0.2278], ["Si", 0.3333, 0.1667, 0.2278], ["Si", 0.5, 0.5, 0.2278], ["Si", 0.6667, 0.8333, 0.2278], ["Si", 0.5, 1.0, 0.2278], ["Si", 0.6667, 0.3333, 0.2278], ["Si", 0.8333, 0.6667, 0.2278], ["Si", 0.8333, 0.1667, 0.2278], ["C", 0.1667, 0.6667, 0.242], ["C", 0.3333, 0.0, 0.242], ["C", 0.1667, 0.1667, 0.242], ["C", 0.3333, 0.5, 0.242], ["C", 0.5, 0.8333, 0.242], ["C", 0.5, 0.3333, 0.242], ["C", 0.6667, 0.6667, 0.242], ["C", 0.8333, 0.0, 0.242], ["C", 0.6667, 0.1667, 0.242], ["C", 0.8333, 0.5, 0.242], ["C", 0.0, 0.8333, 0.242], ["C", 0.0, 0.3333, 0.242], ["H", 0.1667, 0.6667, 0.2662], ["H", 0.3333, 0.0, 0.2662], ["H", 0.1667, 0.1667, 0.2662], ["H", 0.3333, 0.5, 0.2662], ["H", 0.5, 0.8333, 0.2662], ["H", 0.5, 0.3333, 0.2662], ["H", 0.6667, 0.6667, 0.2662], ["H", 0.8333, 0.0, 0.2662], ["H", 0.6667, 0.1667, 0.2662], ["H", 0.8333, 0.5, 0.2662], ["H", 0.0, 0.8333, 0.2662], ["H", 0.0, 0.3333, 0.2662], ["O", 0.3331, 0.6657, 0.6587], ["Y", 0.9772, 0.0207, 0.8681], ["O", 0.8054, 0.144, 0.6543], ["Sc", 0.189, 0.1886, 0.6886], ["O", 0.8372, 0.0857, 0.8464], ["Sc", 0.1389, 0.4907, 0.6818], ["O", 0.0337, 0.8876, 0.8359], ["O", 0.4908, 0.225, 0.7686], ["O", 0.2133, 0.743, 0.8444], ["O", 0.3171, 0.8132, 0.9065], ["O", 0.4846, 0.9845, 0.6568], ["O", 0.9589, 0.3042, 0.6957], ["Y", 0.254, 0.3612, 0.8115], ["O", 0.2433, 0.5158, 0.84], ["O", 0.3408, 0.172, 0.6578], ["O", 0.9787, 0.626, 0.7757], ["Sc", 0.6575, 0.6662, 0.8908], ["Sc", 0.3426, 0.0017, 0.6881], ["O", 0.098, 0.9687, 0.9031], ["O", 0.3585, 0.8605, 0.7165], ["O", 0.3307, 0.6726, 0.9618], ["Y", 0.6172, 0.3256, 0.8106], ["O", 0.1932, 0.1743, 0.8484], ["O", 0.5387, 0.8648, 0.7682], ["O", 0.178, 0.9253, 0.7722], ["Y", 0.6442, 0.0818, 0.8625], ["O", 0.3743, 0.4839, 0.7694], ["O", 0.2589, 0.6993, 0.7804], ["Sc", 0.1563, 0.6727, 0.9339], ["O", 0.9884, 0.1632, 0.9099], ["O", 0.859, 0.8578, 0.7721], ["O", 0.5394, 0.7135, 0.7168], ["O", 0.6761, 0.3355, 0.6561], ["Y", 0.5963, 0.1065, 0.7488], ["Y", 0.081, 0.5587, 0.8138], ["Sc", 0.7532, 0.2483, 0.6878], ["O", 0.356, 0.1674, 0.9628], ["O", 0.1693, 0.3365, 0.9603], ["O", 0.8311, 0.683, 0.6573], ["Y", 0.5514, 0.1712, 0.9313], ["O", 0.8321, 0.6702, 0.9641], ["Sc", 0.4883, 0.3982, 0.7511], ["Y", 0.207, 0.1664, 0.9294], ["O", 0.6586, 0.8503, 0.9621], ["O", 0.1295, 0.1508, 0.7835], ["O", 0.0033, 0.5156, 0.6562], ["O", 0.5207, 0.5065, 0.6575], ["Y", 0.8526, 0.6996, 0.808], ["O", 0.4525, 0.3697, 0.8269], ["Sc", 0.969, 0.8238, 0.9332], ["Y", 0.4127, 0.8837, 0.8099], ["Sc", 0.3756, 0.653, 0.7502], ["O", 0.6826, 0.0193, 0.7079], ["O", 0.8368, 0.8521, 0.7077], ["Y", 0.0054, 0.3094, 0.7433], ["O", 0.7936, 0.3289, 0.7364], ["O", 0.6204, 0.2863, 0.8619], ["O", 0.169, 0.5122, 0.9111], ["Sc", 0.5197, 0.3417, 0.684], ["O", 0.6845, 0.5156, 0.7771], ["O", 0.9829, 0.6627, 0.9113], ["O", 0.6438, 0.0246, 0.9119], ["O", 0.6678, 0.3386, 0.965], ["Sc", 0.1542, 0.7555, 0.748], ["O", 0.478, 0.6761, 0.9047], ["O", 0.8441, 0.1794, 0.9623], ["O", 0.3666, 0.0455, 0.8338], ["O", 0.9917, 0.9979, 0.9615], ["O", 0.0078, 0.0142, 0.6578], ["Sc", 0.4038, 0.2719, 0.8673], ["O", 0.6495, 0.502, 0.7144], ["Sc", 0.0015, 0.8194, 0.6854], ["O", 0.3427, 0.3581, 0.9024], ["O", 0.8221, 0.3531, 0.9093], ["Sc", 0.8236, 0.5296, 0.7428], ["Sc", 0.3254, 0.6693, 0.8705], ["O", 0.0199, 0.3419, 0.7951], ["Sc", 0.817, 0.0126, 0.9346], ["O", 0.3592, 0.316, 0.7125], ["Sc", 0.849, 0.1476, 0.8036], ["Sc", 0.4968, 0.8372, 0.6867], ["Sc", 0.7161, 0.8842, 0.7466], ["Sc", 0.1969, 0.0402, 0.8113], ["O", 0.5011, 0.8546, 0.8511], ["O", 0.9948, 0.4986, 0.9621], ["O", 0.1677, 0.9936, 0.7087], ["Sc", 0.9907, 0.3378, 0.9283], ["O", 0.1824, 0.5393, 0.7264], ["O", 0.8157, 0.8535, 0.9072], ["O", 0.0317, 0.1355, 0.7195], ["O", 0.1769, 0.3381, 0.6579], ["O", 0.4906, 0.9919, 0.9633], ["Y", 0.2293, 0.9138, 0.8739], ["Sc", 0.054, 0.0, 0.7508], ["Sc", 0.8103, 0.4997, 0.9384], ["O", 0.6501, 0.1273, 0.808], ["O", 0.1722, 0.851, 0.6575], ["Sc", 0.7903, 0.4801, 0.8727], ["O", 0.6743, 0.5052, 0.9079], ["O", 0.7397, 0.6434, 0.8535], ["Sc", 0.6672, 0.6711, 0.6876], ["O", 0.8603, 0.4955, 0.8301], ["O", 0.8135, 0.0963, 0.7606], ["O", 0.9894, 0.6843, 0.7172], ["O", 0.3834, 0.1206, 0.899], ["Sc", 0.8619, 0.0411, 0.6865], ["O", 0.1437, 0.8266, 0.962], ["Sc", 0.3478, 0.5015, 0.9319], ["O", 0.663, 0.8332, 0.658], ["O", 0.4856, 0.5034, 0.9627], ["O", 0.5349, 0.1755, 0.7045], ["Sc", 0.4912, 0.8402, 0.933]]}, "structure_after_r2scan": {"lattice_angstrom": [[9.228, 5.328, 0.0], [-9.228, 5.328, 0.0], [0.0, 0.0, 44.219]], "sites_fractional": [["Si", 0.0001, 0.5029, 0.6197], ["Si", 0.1683, 0.8341, 0.6202], ["Si", 0.0017, 0.0009, 0.62], ["Si", 0.1679, 0.3331, 0.6206], ["Si", 0.3331, 0.6656, 0.6211], ["Si", 0.3353, 0.1662, 0.6197], ["Si", 0.5029, 0.5005, 0.6203], ["Si", 0.6666, 0.8325, 0.6202], ["Si", 0.4987, 0.9973, 0.6198], ["Si", 0.6703, 0.3332, 0.6192], ["Si", 0.8327, 0.6674, 0.62], ["Si", 0.8301, 0.1632, 0.6183], ["C", 0.1689, 0.6682, 0.6058], ["C", 0.334, 0.0002, 0.6056], ["C", 0.1684, 0.167, 0.6062], ["C", 0.3347, 0.4998, 0.6066], ["C", 0.5001, 0.8317, 0.6061], ["C", 0.5016, 0.3332, 0.6061], ["C", 0.6669, 0.6671, 0.6057], ["C", 0.8342, 0.9979, 0.6056], ["C", 0.6647, 0.1649, 0.605], ["C", 0.8336, 0.5016, 0.6055], ["C", 0.0009, 0.8336, 0.6062], ["C", 0.0001, 0.3331, 0.6063], ["Si", 0.1674, 0.6672, 0.5632], ["Si", 0.3334, 0.9999, 0.5629], ["Si", 0.1669, 0.1667, 0.5631], ["Si", 0.3335, 0.5001, 0.5634], ["Si", 0.4998, 0.8327, 0.5632], ["Si", 0.5001, 0.3332, 0.563], ["Si", 0.6665, 0.6668, 0.563], ["Si", 0.8333, 0.999, 0.5628], ["Si", 0.6658, 0.1662, 0.5626], ["Si", 0.8333, 0.5005, 0.5629], ["Si", 0.0, 0.8332, 0.5632], ["Si", 0.0002, 0.3334, 0.5632], ["C", 0.1667, 0.5, 0.5487], ["C", 0.3333, 0.8333, 0.5487], ["C", 0.1667, 1.0, 0.5487], ["C", 0.3333, 0.3333, 0.5487], ["C", 0.5, 0.6667, 0.5487], ["C", 0.5, 0.1667, 0.5487], ["C", 0.6667, 0.5, 0.5487], ["C", 0.8333, 0.8333, 0.5487], ["C", 0.6667, 1.0, 0.5487], ["C", 0.8333, 0.3333, 0.5487], ["C", 0.0, 0.6667, 0.5487], ["C", 0.0, 0.1667, 0.5487], ["Si", 0.1667, 0.5, 0.5059], ["Si", 0.3333, 0.8333, 0.5059], ["Si", 0.1667, 1.0, 0.5059], ["Si", 0.3333, 0.3333, 0.5059], ["Si", 0.5, 0.6667, 0.5059], ["Si", 0.5, 0.1667, 0.5059], ["Si", 0.6667, 0.5, 0.5059], ["Si", 0.8333, 0.8333, 0.5059], ["Si", 0.6667, 1.0, 0.5059], ["Si", 0.8333, 0.3333, 0.5059], ["Si", 0.0, 0.6667, 0.5059], ["Si", 0.0, 0.1667, 0.5059], ["C", 0.1667, 0.6667, 0.4916], ["C", 0.3333, 0.0, 0.4916], ["C", 0.1667, 0.1667, 0.4916], ["C", 0.3333, 0.5, 0.4916], ["C", 0.5, 0.8333, 0.4916], ["C", 0.5, 0.3333, 0.4916], ["C", 0.6667, 0.6667, 0.4916], ["C", 0.8333, 0.0, 0.4916], ["C", 0.6667, 0.1667, 0.4916], ["C", 0.8333, 0.5, 0.4916], ["C", 0.0, 0.8333, 0.4916], ["C", 0.0, 0.3333, 0.4916], ["Si", 0.1667, 0.6667, 0.4489], ["Si", 0.3333, 0.0, 0.4489], ["Si", 0.1667, 0.1667, 0.4489], ["Si", 0.3333, 0.5, 0.4489], ["Si", 0.5, 0.8333, 0.4489], ["Si", 0.5, 0.3333, 0.4489], ["Si", 0.6667, 0.6667, 0.4489], ["Si", 0.8333, 0.0, 0.4489], ["Si", 0.6667, 0.1667, 0.4489], ["Si", 0.8333, 0.5, 0.4489], ["Si", 0.0, 0.8333, 0.4489], ["Si", 0.0, 0.3333, 0.4489], ["C", 1.0, 0.5, 0.4348], ["C", 0.1667, 0.8333, 0.4348], ["C", 0.0, 0.0, 0.4348], ["C", 0.1667, 0.3333, 0.4348], ["C", 0.3333, 0.6667, 0.4348], ["C", 0.3333, 0.1667, 0.4348], ["C", 0.5, 0.5, 0.4348], ["C", 0.6667, 0.8333, 0.4348], ["C", 0.5, 1.0, 0.4348], ["C", 0.6667, 0.3333, 0.4348], ["C", 0.8333, 0.6667, 0.4348], ["C", 0.8333, 0.1667, 0.4348], ["Si", 1.0, 0.5, 0.392], ["Si", 0.1667, 0.8333, 0.392], ["Si", 0.0, 0.0, 0.392], ["Si", 0.1667, 0.3333, 0.392], ["Si", 0.3333, 0.6667, 0.392], ["Si", 0.3333, 0.1667, 0.392], ["Si", 0.5, 0.5, 0.392], ["Si", 0.6667, 0.8333, 0.392], ["Si", 0.5, 1.0, 0.392], ["Si", 0.6667, 0.3333, 0.392], ["Si", 0.8333, 0.6667, 0.392], ["Si", 0.8333, 0.1667, 0.392], ["C", 0.1667, 0.6667, 0.3777], ["C", 0.3333, 0.0, 0.3777], ["C", 0.1667, 0.1667, 0.3777], ["C", 0.3333, 0.5, 0.3777], ["C", 0.5, 0.8333, 0.3777], ["C", 0.5, 0.3333, 0.3777], ["C", 0.6667, 0.6667, 0.3777], ["C", 0.8333, 0.0, 0.3777], ["C", 0.6667, 0.1667, 0.3777], ["C", 0.8333, 0.5, 0.3777], ["C", 0.0, 0.8333, 0.3777], ["C", 0.0, 0.3333, 0.3777], ["H", 0.1667, 0.6667, 0.3535], ["H", 0.3333, 0.0, 0.3535], ["H", 0.1667, 0.1667, 0.3535], ["H", 0.3333, 0.5, 0.3535], ["H", 0.5, 0.8333, 0.3535], ["H", 0.5, 0.3333, 0.3535], ["H", 0.6667, 0.6667, 0.3535], ["H", 0.8333, 0.0, 0.3535], ["H", 0.6667, 0.1667, 0.3535], ["H", 0.8333, 0.5, 0.3535], ["H", 0.0, 0.8333, 0.3535], ["H", 0.0, 0.3333, 0.3535], ["Si", 0.9987, 0.4981, 0.0001], ["Si", 0.1626, 0.8328, 0.9993], ["Si", 0.9981, 0.9989, 0.9995], ["Si", 0.1674, 0.3328, 0.9984], ["Si", 0.3323, 0.6658, 0.9999], ["Si", 0.3387, 0.1665, 0.9995], ["Si", 0.4984, 0.5001, 0.9991], ["Si", 0.6642, 0.8338, 0.9994], ["Si", 0.4966, 0.9964, 0.0003], ["Si", 0.6648, 0.3325, 0.0018], ["Si", 0.8305, 0.6665, 0.0011], ["Si", 0.834, 0.168, 0.9994], ["C", 0.1653, 0.6664, 0.0134], ["C", 0.331, 0.9975, 0.0141], ["C", 0.1678, 0.166, 0.0125], ["C", 0.3311, 0.499, 0.0137], ["C", 0.4981, 0.8314, 0.0143], ["C", 0.4997, 0.3345, 0.0146], ["C", 0.6647, 0.6674, 0.0138], ["C", 0.8326, 0.0004, 0.0135], ["C", 0.6655, 0.1646, 0.014], ["C", 0.8334, 0.4999, 0.0145], ["C", 0.9982, 0.8337, 0.0143], ["C", 0.001, 0.333, 0.0136], ["Si", 0.1665, 0.6666, 0.0566], ["Si", 0.3326, 0.9993, 0.0567], ["Si", 0.167, 0.1666, 0.0562], ["Si", 0.3326, 0.4996, 0.0565], ["Si", 0.4996, 0.8327, 0.0569], ["Si", 0.4996, 0.3336, 0.0569], ["Si", 0.666, 0.6668, 0.0567], ["Si", 0.8331, 0.9999, 0.0566], ["Si", 0.6664, 0.1658, 0.0568], ["Si", 0.8335, 0.5, 0.0571], ["Si", 0.9998, 0.8337, 0.0569], ["Si", 0.0005, 0.3333, 0.0566], ["C", 0.1667, 0.5, 0.0711], ["C", 0.3333, 0.8333, 0.0711], ["C", 0.1667, 1.0, 0.0711], ["C", 0.3333, 0.3333, 0.0711], ["C", 0.5, 0.6667, 0.0711], ["C", 0.5, 0.1667, 0.0711], ["C", 0.6667, 0.5, 0.0711], ["C", 0.8333, 0.8333, 0.0711], ["C", 0.6667, 1.0, 0.0711], ["C", 0.8333, 0.3333, 0.0711], ["C", 0.0, 0.6667, 0.0711], ["C", 0.0, 0.1667, 0.0711], ["Si", 0.1667, 0.5, 0.1139], ["Si", 0.3333, 0.8333, 0.1139], ["Si", 0.1667, 1.0, 0.1139], ["Si", 0.3333, 0.3333, 0.1139], ["Si", 0.5, 0.6667, 0.1139], ["Si", 0.5, 0.1667, 0.1139], ["Si", 0.6667, 0.5, 0.1139], ["Si", 0.8333, 0.8333, 0.1139], ["Si", 0.6667, 1.0, 0.1139], ["Si", 0.8333, 0.3333, 0.1139], ["Si", 0.0, 0.6667, 0.1139], ["Si", 0.0, 0.1667, 0.1139], ["C", 0.1667, 0.6667, 0.1281], ["C", 0.3333, 0.0, 0.1281], ["C", 0.1667, 0.1667, 0.1281], ["C", 0.3333, 0.5, 0.1281], ["C", 0.5, 0.8333, 0.1281], ["C", 0.5, 0.3333, 0.1281], ["C", 0.6667, 0.6667, 0.1281], ["C", 0.8333, 0.0, 0.1281], ["C", 0.6667, 0.1667, 0.1281], ["C", 0.8333, 0.5, 0.1281], ["C", 0.0, 0.8333, 0.1281], ["C", 0.0, 0.3333, 0.1281], ["Si", 0.1667, 0.6667, 0.1708], ["Si", 0.3333, 0.0, 0.1708], ["Si", 0.1667, 0.1667, 0.1708], ["Si", 0.3333, 0.5, 0.1708], ["Si", 0.5, 0.8333, 0.1708], ["Si", 0.5, 0.3333, 0.1708], ["Si", 0.6667, 0.6667, 0.1708], ["Si", 0.8333, 0.0, 0.1708], ["Si", 0.6667, 0.1667, 0.1708], ["Si", 0.8333, 0.5, 0.1708], ["Si", 0.0, 0.8333, 0.1708], ["Si", 0.0, 0.3333, 0.1708], ["C", 1.0, 0.5, 0.1849], ["C", 0.1667, 0.8333, 0.1849], ["C", 0.0, 0.0, 0.1849], ["C", 0.1667, 0.3333, 0.1849], ["C", 0.3333, 0.6667, 0.1849], ["C", 0.3333, 0.1667, 0.1849], ["C", 0.5, 0.5, 0.1849], ["C", 0.6667, 0.8333, 0.1849], ["C", 0.5, 1.0, 0.1849], ["C", 0.6667, 0.3333, 0.1849], ["C", 0.8333, 0.6667, 0.1849], ["C", 0.8333, 0.1667, 0.1849], ["Si", 1.0, 0.5, 0.2278], ["Si", 0.1667, 0.8333, 0.2278], ["Si", 0.0, 0.0, 0.2278], ["Si", 0.1667, 0.3333, 0.2278], ["Si", 0.3333, 0.6667, 0.2278], ["Si", 0.3333, 0.1667, 0.2278], ["Si", 0.5, 0.5, 0.2278], ["Si", 0.6667, 0.8333, 0.2278], ["Si", 0.5, 1.0, 0.2278], ["Si", 0.6667, 0.3333, 0.2278], ["Si", 0.8333, 0.6667, 0.2278], ["Si", 0.8333, 0.1667, 0.2278], ["C", 0.1667, 0.6667, 0.242], ["C", 0.3333, 0.0, 0.242], ["C", 0.1667, 0.1667, 0.242], ["C", 0.3333, 0.5, 0.242], ["C", 0.5, 0.8333, 0.242], ["C", 0.5, 0.3333, 0.242], ["C", 0.6667, 0.6667, 0.242], ["C", 0.8333, 0.0, 0.242], ["C", 0.6667, 0.1667, 0.242], ["C", 0.8333, 0.5, 0.242], ["C", 0.0, 0.8333, 0.242], ["C", 0.0, 0.3333, 0.242], ["H", 0.1667, 0.6667, 0.2662], ["H", 0.3333, 0.0, 0.2662], ["H", 0.1667, 0.1667, 0.2662], ["H", 0.3333, 0.5, 0.2662], ["H", 0.5, 0.8333, 0.2662], ["H", 0.5, 0.3333, 0.2662], ["H", 0.6667, 0.6667, 0.2662], ["H", 0.8333, 0.0, 0.2662], ["H", 0.6667, 0.1667, 0.2662], ["H", 0.8333, 0.5, 0.2662], ["H", 0.0, 0.8333, 0.2662], ["H", 0.0, 0.3333, 0.2662], ["O", 0.3308, 0.6616, 0.6587], ["Y", 0.9769, 0.0086, 0.8681], ["O", 0.8061, 0.1396, 0.6545], ["Sc", 0.1861, 0.1816, 0.6881], ["O", 0.8318, 0.0671, 0.8464], ["Sc", 0.1354, 0.4857, 0.6819], ["O", 0.032, 0.8743, 0.8357], ["O", 0.4849, 0.2083, 0.769], ["O", 0.2069, 0.724, 0.8456], ["O", 0.3184, 0.8062, 0.9068], ["O", 0.4857, 0.9823, 0.657], ["O", 0.9557, 0.3026, 0.6963], ["Y", 0.252, 0.3461, 0.8114], ["O", 0.2418, 0.4998, 0.8404], ["O", 0.3397, 0.1676, 0.6577], ["O", 0.976, 0.6075, 0.7757], ["Sc", 0.6574, 0.6572, 0.891], ["Sc", 0.341, 0.9957, 0.688], ["O", 0.0983, 0.9609, 0.9031], ["O", 0.3597, 0.8562, 0.7165], ["O", 0.3313, 0.6685, 0.962], ["Y", 0.6158, 0.3106, 0.8105], ["O", 0.1937, 0.1597, 0.8484], ["O", 0.5362, 0.8496, 0.7685], ["O", 0.1712, 0.9078, 0.7717], ["Y", 0.6385, 0.0653, 0.8622], ["O", 0.3727, 0.4697, 0.7693], ["O", 0.2561, 0.6819, 0.7811], ["Sc", 0.1579, 0.6685, 0.9346], ["O", 0.9901, 0.1568, 0.9099], ["O", 0.8554, 0.8437, 0.7721], ["O", 0.537, 0.7055, 0.7163], ["O", 0.6754, 0.3298, 0.6564], ["Y", 0.5903, 0.0919, 0.7487], ["Y", 0.0773, 0.542, 0.8144], ["Sc", 0.7472, 0.2362, 0.6879], ["O", 0.3563, 0.1653, 0.9628], ["O", 0.1697, 0.3326, 0.9604], ["O", 0.83, 0.6783, 0.6572], ["Y", 0.5507, 0.1656, 0.9313], ["O", 0.8311, 0.6646, 0.964], ["Sc", 0.4855, 0.3827, 0.751], ["Y", 0.206, 0.1591, 0.9295], ["O", 0.6598, 0.8467, 0.9622], ["O", 0.1284, 0.1356, 0.7835], ["O", 0.004, 0.5142, 0.6561], ["O", 0.5192, 0.5018, 0.6575], ["Y", 0.8507, 0.6852, 0.8081], ["O", 0.4507, 0.3544, 0.8266], ["Sc", 0.9706, 0.819, 0.9339], ["Y", 0.4102, 0.8637, 0.8103], ["Sc", 0.375, 0.6394, 0.7504], ["O", 0.6807, 0.0116, 0.7078], ["O", 0.8363, 0.8446, 0.7079], ["Y", 0.9989, 0.2999, 0.7435], ["O", 0.7879, 0.316, 0.7373], ["O", 0.6173, 0.2721, 0.862], ["O", 0.1708, 0.5072, 0.9114], ["Sc", 0.5177, 0.3358, 0.6836], ["O", 0.6812, 0.5003, 0.7771], ["O", 0.9847, 0.6582, 0.912], ["O", 0.6445, 0.018, 0.9118], ["O", 0.6683, 0.3334, 0.9648], ["Sc", 0.1506, 0.7361, 0.7481], ["O", 0.4794, 0.6688, 0.9053], ["O", 0.8454, 0.1746, 0.9622], ["O", 0.364, 0.0249, 0.8335], ["O", 0.9922, 0.994, 0.9616], ["O", 0.0061, 0.0081, 0.6578], ["Sc", 0.4029, 0.2633, 0.8677], ["O", 0.6476, 0.4942, 0.7143], ["Sc", 0.0006, 0.8107, 0.6852], ["O", 0.3434, 0.3517, 0.9028], ["O", 0.8247, 0.3488, 0.9094], ["Sc", 0.8199, 0.518, 0.7428], ["Sc", 0.32, 0.6527, 0.8715], ["O", 0.0166, 0.3257, 0.7955], ["Sc", 0.8176, 0.0066, 0.9344], ["O", 0.3567, 0.3066, 0.7123], ["Sc", 0.846, 0.1306, 0.8037], ["Sc", 0.4948, 0.8304, 0.6863], ["Sc", 0.7139, 0.872, 0.7466], ["Sc", 0.1968, 0.0245, 0.8108], ["O", 0.4985, 0.8364, 0.8513], ["O", 0.9956, 0.4944, 0.9622], ["O", 0.1651, 0.9874, 0.7082], ["Sc", 0.9917, 0.3317, 0.9286], ["O", 0.1796, 0.5348, 0.7269], ["O", 0.8162, 0.8449, 0.9075], ["O", 0.0282, 0.1285, 0.7191], ["O", 0.1731, 0.3333, 0.6581], ["O", 0.4915, 0.9883, 0.9632], ["Y", 0.2261, 0.9009, 0.874], ["Sc", 0.0512, 0.9877, 0.7504], ["Sc", 0.8116, 0.4947, 0.9385], ["O", 0.6478, 0.1115, 0.8079], ["O", 0.1716, 0.8468, 0.6573], ["Sc", 0.7864, 0.4663, 0.8728], ["O", 0.6726, 0.4946, 0.9078], ["O", 0.7382, 0.6315, 0.8536], ["Sc", 0.6658, 0.6639, 0.6873], ["O", 0.8561, 0.4806, 0.83], ["O", 0.8109, 0.0825, 0.7605], ["O", 0.9871, 0.6765, 0.7175], ["O", 0.381, 0.1111, 0.899], ["Sc", 0.8592, 0.0313, 0.6861], ["O", 0.145, 0.8231, 0.9621], ["Sc", 0.3493, 0.495, 0.9327], ["O", 0.6638, 0.8297, 0.6581], ["O", 0.4898, 0.5021, 0.9629], ["O", 0.5321, 0.1695, 0.7048], ["Sc", 0.4924, 0.8346, 0.9332]]}, "definitions": "The barrier for holes is the channel's valence edge less the insulator's, and that for electrons is the insulator's conduction edge less the channel's. By our own rule, the glass's valence edge passes over one filled level for every 20 anions, which in oxides usually puts it 0.2 to 0.7 eV under the highest, and with nitrogen can put it further. Its conduction edge passes over up to as many empty levels that are spread over fewer than ten atoms.", "run_times": ["r²SCAN and HSE06 on the channel's crystal (8 atoms): 8 s on 16 vCPUs (Intel Xeon).", "melt, quench and vibrations of the glass with PET-MAD, 6 runs (100 atoms): 2,417 to 2,823 s each on 4 vCPUs (AMD EPYC).", "r²SCAN relaxation of the glass in the DFT code, 6 runs (100 atoms): 148 to 355 s each on 16 vCPUs (AMD EPYC, Intel Xeon).", "levels of the glass in the DFT code, once with HSE06 and twice with dielectric-dependent PBE0, 6 runs (100 atoms): 226 to 537 s each on 16 vCPUs (AMD EPYC, Intel Xeon).", "melt and quench of the insulator on the channel with PET-MAD, 10 runs (280 atoms): 1,097 to 1,661 s each on 16 vCPUs (AMD EPYC).", "r²SCAN relaxation of the stack in the DFT code, 10 runs (376 atoms): 222 to 621 s each on 16 vCPUs (AMD EPYC, Intel Xeon)."]}